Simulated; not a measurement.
{"formula": "DyCu3Mn4O12", "space_group": "Im-3", "property": "relaxed structure and formation energy", "method": {"name": "r²SCAN+U (U = 3 eV on Cu and 1.7 eV on Mn)", "program": "our DFT code", "known_error": "On oxides, oxysalts and halides of mono- and divalent Cu in our tests, each left out of the fit of its elements' energies, it missed measured formation enthalpies by 0.02 eV per atom on average. Its competing phases and elements may have used one too. Put on one zero, their energies agreed within 0.13 meV per atom in nine of ten, but about one magnetic run in fifty ended in another state."}, "notes": ["A learned potential took the relaxation's first steps, and DFT finished it. No distortion of lower symmetry was looked for, except any that an order of spins or orbitals brings, so the crystal may be unstable against one.", "The hull is built from a list of measured and predicted phases of these elements, in the same method. Most of those were relaxed by a learned potential and then loosely by DFT, which in a few left the potential's cell as it was.", "The energies of the metals with a U, and of O₂, F₂ and Cl₂, each have a shift that is fitted to measured formation enthalpies.", "The states at the Fermi level are averaged over about 0.1 eV.", "Our list of phases has no other structure of this formula, so none was compared.", "Dy is calculated as trivalent, with its 4f electrons held in the core, so their moment and levels are left out. Its PAW file is pslibrary's, regenerated with an added f projector that was set by agreement with VASP.", "Holding 4f in the core leaves false steps in formation energy from one lanthanide to the next. In our tests against measurement, and relative to La₂O₃, the sesquioxides in plain r²SCAN are bound too weakly by 0.4 eV for each Pr, 0.25 for Nd and 0.1 for Sm, and too strongly by up to 0.1 for Tb to Er and 0.2 for Tm. Gd's and Lu's, with 4f in the valence, are 0.15 and 0.2 too weak on that scale. The steps are smaller in alloys. The energy above the hull mostly cancels these steps. A frozen 4f shell overstates the lanthanides' contraction.", "r²SCAN+U can choose the wrong magnetic order, or give one to a crystal that really has none."], "caution": "Some of these results are doubtful; see the notes after them.", "structure": {"cell": {"a": 7.256}, "sites": [["Dy", "2a", 0, 0, 0], ["Cu", "6b", 0, 0.5, 0.5], ["Mn", "8c", 0.25, 0.25, 0.25], ["O", "24g", 0, 0.178, 0.297]], "relaxed_in": "r²SCAN+U (U = 3 eV on Cu and 1.7 eV on Mn)", "before_relaxation": {"source": "a calculated one from the Materials Project", "space_group": "Im-3", "cell": {"a": 7.408}, "sites": [["Dy", "2a", 0, 0, 0], ["Cu", "6b", 0, 0.5, 0.5], ["Mn", "8c", 0.25, 0.25, 0.25], ["O", "24g", 0, 0.1699, 0.3019]]}}, "values": {"formation_energy_eV_per_atom": -1.868, "energy_above_hull_meV_per_atom": 4, "band_gap_eV": 0.0, "states_at_fermi_level_per_eV_per_atom": 0.14, "unenhanced_sommerfeld_coefficient_mJ_per_K2_per_mol_of_atoms": 0.34, "density_g_per_cm3": 6.65, "volume_Å3_per_atom": 9.55, "magnetic_order_without_4f_moments": "ferrimagnetic", "kind_of_order_is_decided_in_this_method": true, "net_moment_without_4f_moments_μB_per_formula_unit": 10.0, "dimensions_of_bonding": 3, "is_polar": false, "nearest_neighbours_Å": {"Mn–O": 1.92, "Cu–O": 1.96, "Dy–O": 2.51}, "neighbours": {"Dy": "12 O at 2.51 Å [DyO₁₂ icosahedron]", "Cu": "8 O (4 at 1.96 and 4 at 2.76 Å) [CuO₄ square, angles 83 to 97°; 4 more O at 3.18 Å]", "Mn": "6 O at 1.92 Å [MnO₆ octahedron]", "O": "2 Mn at 1.92 Å, 2 Cu at 1.96 and 2.76 Å and 1 Dy at 2.51 Å"}, "shortest_distances_of_other_pairs_Å": {"Dy–Mn": 3.14, "Cu–Mn": 3.14, "Dy–Cu": 3.63, "Cu–Cu": 3.63, "Mn–Mn": 3.63}, "lowest_mixture_of_other_formulas": [{"formula": "DyMn2O5", "space_group": "Pbam", "share_of_atoms": 0.4, "formation_energy_eV_per_atom": -2.692, "structure_is_from": "the Materials Project"}, {"formula": "CuO", "space_group": "C2/c", "share_of_atoms": 0.3, "formation_energy_eV_per_atom": -0.813, "structure_is_from": "the Materials Project"}, {"formula": "MnO2", "space_group": "P4_2/mnm", "share_of_atoms": 0.3, "formation_energy_eV_per_atom": -1.836, "structure_is_from": "the Materials Project"}], "energy_above_that_mixture_meV_per_atom": 4}, "notes_on_the_results": {"notes": ["Through its 12 O, Dy shares faces with 8 Mn, edges with 6 Cu, and corners with 12 Cu. Through its 8 O, Cu shares edges with 2 Dy, 4 Cu and 8 Mn, and corners with 4 Dy. Through its 6 O, Mn shares faces with 2 Dy, edges with 6 Cu, and corners with 6 Mn (Mn–O–Mn 142°).", "The formation energy is relative to hcp Dy (taken without spin, though weak 5d moments would lower that metal by about 20 meV per atom in r²SCAN with 4f frozen), Cu's fitted energy, Mn's fitted energy and O₂'s fitted energy.", "The relaxed crystal is itself among the listed phases, one from the Materials Project, and the Materials Project or the COD lists a sample in its space group.", "Occupations of the d shells' natural orbitals, out of 1 for each spin, with U = 3 eV on Cu and 1.7 eV on Mn: Cu, majority 1.00 × 3, 0.99 × 2 and minority 1.00, 0.99 × 2, 0.98, 0.37; Mn, majority 0.99 × 3, 0.56 × 2 and minority 0.27 × 2, 0.13, 0.11 × 2.", "The electrons with a U may settle in several states, and this is the lowest that a search found in this cell.", "Its Fermi level lies about 0.6 eV above a gap of about 0.4 eV, with 1 electron between them for every 20 atoms.", "The crystal comes out as a metal with its U, which suits insulators: a U favours moments, and an order of charges or orbitals that would open a gap can be missed."]}, "run_times": {"relaxation_and_ground_state": ["The learned potential PET-OMat, first guess at the structure, which DFT may not use (20 atoms): 6 s on 4 vCPUs (AMD EPYC).", "Our DFT code, r²SCAN+U single point, 15 runs (20 atoms): from 9 s (3×3×3 k-mesh, spin-polarised, light settings) to 27 s (4×4×4 k-mesh, spin-polarised) on 4 vCPUs (AMD EPYC), summing to 4.2 min.", "Our DFT code, r²SCAN+U single point, 14 runs (spin-polarised): from 14 s (20 atoms, 6×6×6 k-mesh, light settings) to 68 s (40 atoms, 108 k-points, light settings) on 16 vCPUs, summing to 7.0 min.", "Our DFT code, r²SCAN+U search for the lowest filling of the orbitals, 2 runs (20 atoms, 3×3×3 k-mesh, spin-polarised, light settings): 11 to 21 s each on 4 vCPUs (AMD EPYC).", "Our DFT code, r²SCAN+U relaxation, 2 runs (20 atoms, 6×6×6 k-mesh, spin-polarised, 5 steps): 16 to 18 s each on 16 vCPUs (AMD EPYC).", "Our DFT code, r²SCAN+U single point with band energies, 3 runs (20 atoms, 8×8×8 k-mesh, spin-polarised): from 15 s (bands at 14 k-points) to 28 s (bands at 90 k-points) on 16 vCPUs (AMD EPYC), summing to 58 s.", "Together these used 2.6 vCPU-hours."]}}